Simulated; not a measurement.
{"formula": "Ba3ZnON2", "space_group": "P4/mmm", "property": "electronic permittivity and Born charges", "method": {"name": "HSE06 perturbation theory, with the ions held, on the structure from r²SCAN", "program": "dft", "known_error": "In our tests of HSE06 on 19 crystals without moments, the electronic permittivity was typically 2% from the measured one, and at worst 35% too low."}, "notes": ["The indices and the reflectance, at normal incidence, hold well below the gap and above the vibrations, and the polarisability is by Clausius and Mossotti's relation. A single permittivity is a mean over directions, and the single index and the reflectance follow from the mean electronic permittivity. The principal indices are listed lowest first, and the birefringence is their spread.", "Tensors have x along a and y in the plane of a and b, and a Born tensor is that of the atom at its site's listed position, with a row for each direction of the field. An element's sites are numbered in the structure's order.", "The structure's stability wasn't tested in HSE06."], "caution": "Some of these results are doubtful; see the notes after them.", "values": {"electronic_permittivity": 5.11, "refractive_index": 2.26, "principal_refractive_indices": [2.146, 2.146, 2.473], "birefringence": 0.327, "reflectance_below_the_gap": 0.149, "electronic_polarisability_Å3_per_formula_unit": 21.3, "electronic_permittivity_tensor": [[4.6, 0, 0], [0, 4.6, 0], [0, 0, 6.12]], "born_charges_e": [{"site": "Ba1", "mean": 3.12, "tensor": [[2.49, 0, 0], [0, 2.49, 0], [0, 0, 4.36]]}, {"site": "Ba2", "mean": 2.66, "tensor": [[2.64, 0, 0], [0, 2.64, 0], [0, 0, 2.7]]}, {"site": "Zn", "mean": 0.49, "tensor": [[-0.27, 0, 0], [0, -0.27, 0], [0, 0, 2.0]]}, {"site": "O", "mean": -2.8, "tensor": [[-2.29, 0, 0], [0, -2.29, 0], [0, 0, -3.8]]}, {"site": "N", "mean": -3.06, "tensor": [[-2.6, 0, 0], [0, -2.6, 0], [0, 0, -3.98]]}]}, "structure": {"cell": {"a": 4.107, "c": 9.167}, "sites": [["Ba", "1a", 0, 0, 0], ["Ba", "2h", 0.5, 0.5, 0.2818], ["Zn", "1b", 0, 0, 0.5], ["O", "1c", 0.5, 0.5, 0], ["N", "2g", 0, 0, 0.3011]], "relaxed_in": "r²SCAN", "starting_structure": "a calculated one from the Materials Project"}, "ground_state": {"method": "r²SCAN", "program": "dft", "energy_above_hull_meV_per_atom": 9, "magnetic_order": "none"}, "notes_on_the_results": {"notes": ["Where the gap without exact exchange is narrow or closed, as it is here, HSE06's electronic permittivity can be far off.", "The remaining notes are on the crystal's structure and ground state.", "At its size, the gap in r²SCAN is typically 20 to 40% too narrow, by our tests, and can be under half the real one."]}, "run_times": {"this_property": ["HSE06 single point (7 atoms, 64 k-points): 10 s on 16 vCPUs (AMD EPYC).", "HSE06 DFPT permittivity and Born charges with their ground state (7 atoms, 64 k-points): 4.2 min on 16 vCPUs (AMD EPYC).", "HSE06 DFPT permittivity and Born charges with their ground state (7 atoms, 216 k-points, 288-point k-mesh for the field's response in a reduced basis, 3×3×3 k-mesh for the exact exchange in that response): 20 min on 32 vCPUs (Intel Xeon).", "Together these used 12 vCPU-hours."]}}